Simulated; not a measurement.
{"formula": "Ag2Au3F6", "space_group": "R-3c", "property": "Bader charges", "method": {"name": "r²SCAN, with Bader's analysis of the density", "program": "our DFT code", "known_error": "In our tests on over 100 crystals, our DFT code's and VASP's mean charges of an element differed by 0.01 e in the median, and by about 0.3 e at most, in perchlorates, where our DFT code's match a calculation with all the electrons."}, "notes": ["A Bader charge is not an oxidation state: in a salt it's usually smaller, and in an alloy it also counts how the atoms share the space.", "Our own script averages the atoms' charges, and gives any maximum of the density on a bond between two like atoms of a non-metal or metalloid to those atoms.", "Electrons between the atoms, as in an electride, count as an atom's unless the density has a maximum there.", "The values leave out spin–orbit coupling."], "structure": {"cell": {"a": 5.223, "c": 43.402}, "sites": [["Ag", "12c", 0, 0, 0.1667], ["Au", "18e", 0.3346, 0, 0.25], ["F", "36f", -0.0001, 0.3324, 0.8707]], "relaxed_in": "r²SCAN", "starting_structure": "a calculated one from the Alexandria database"}, "values": {"mean_charges_e": {"Ag": 0.88, "Au": 0.67, "F": -0.63}, "mean_basin_volumes_Å3": {"Ag": 17.2, "Au": 19.1, "F": 13.0}}, "ground_state": {"method": "r²SCAN", "program": "our DFT code", "energy_above_hull_meV_per_atom": 82, "magnetic_order": "none"}, "notes_on_the_results": {"notes": ["The remaining notes are on the crystal's structure and ground state.", "The ground state's Fermi level lies about 0.3 eV below a gap of about 0.6 eV, with 2 holes between them for every 22 atoms."]}, "run_times": {"this_property": ["Our DFT code, r²SCAN single point with Bader charges (22 atoms, 338 k-points): 20 s on 16 vCPUs (Intel Xeon)."]}}